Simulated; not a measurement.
{"material": "amorphous SiO₂/largely crystalline HfO₂ with an oxide layer of 75% Yb and 25% In", "family": "dipole layers between amorphous silica and largely crystalline hafnia", "design": {"dopant": "Yb", "codopant": "In", "share": 25}, "added_cations_1e14_per_cm2": {"In": 1.81, "Yb": 5.44}, "method": "Learned potentials made this structure. NEP89 quenched the two films, and PET-MAD relaxed them, and then, with every mass set to 25 u, melted the middle of the stack at 5000 K, held it at 3200 K for 4.5 ps, cooled it to 1400 K in 9 ps and then to 100 K, and relaxed it. r²SCAN in VASP at 420 eV (PAW, Γ point, dipole correction) then relaxed it for up to 12 steps, towards 0.12 eV/Å. Atoms tagged 0 stayed where the potentials put them, and those tagged 2 moved as one body. A threshold shift is the vacuum step of a blank, which is the same stack with a layer of HfO₂, less this stack's. The learned potential is poor for open 4f shells, so it melted Lu in place of Yb, and only the DFT relaxation tells the two apart. There Yb is trivalent, with its 4f electrons held in the core, so their levels are left out of the gap. Our DFT code has no PAW file of Eu, Gd or Yb with 4f in the core, so VASP calculated these cells. The undoped ones are our DFT code's.", "check_against_measurements": "This method missed its check: for six elements, differences between mean shifts were 0.32 V off, where 0.25 was allowed and predicting no change gives 0.44. That supports a large change's direction, and not its size. The other quantities are unchecked. No measured shift was compared for In. No measured shift was compared for Yb.", "limits": "There is no silicon channel, gate metal or fixed charge, and the layer was put at the interface by hand. The potentials have no explicit long-range electrostatics. PET-MAD's energies favour large dipoles more than r²SCAN's do, so it probably exaggerates differences between layers. The slab's free faces can set its gap. The melt's height is fixed by an assumed volume for each oxide, which the added thickness mostly repeats.", "note": "This is one small glass. Its step scatters from glass to glass by 0.6 to 1.2 V, depending on the layer, so only the mean of many is a prediction. A state's shares are of its weight inside VASP's PAW spheres, and another division would give other shares.", "zero_of_the_shifts": "The blank only adds HfO₂ to HfO₂, which should shift nothing, yet its vacuum step lies 0.26 ± 0.05 V from that of the stack with no layer, for an unknown cause. So the zero of these shifts is unsure by about that much, and those from the blank were mostly more negative than the measured ones. This layer's mean shift is negative from the blank and positive from the stack with no layer, so the calculation doesn't show which way it moves a threshold.", "threshold_shift_of_all_cells_V": {"mean": -0.165, "standard_error": 0.072, "cells": 125, "mean_from_the_stack_with_no_layer": 0.103}, "r2SCAN": {"vacuum_step_hafnia_less_silica_eV": -0.228, "slab_gap_eV": 2.412, "highest_filled_state_shares": {"Si": 0.0, "O": 0.94, "Hf": 0.06, "Yb": 0.0, "In": 0.0}, "lowest_empty_state_shares": {"Si": 0.0, "O": 0.4, "Hf": 0.05, "Yb": 0.1, "In": 0.45}, "threshold_shift_V": -1.245, "largest_force_left_eV_per_angstrom": 0.188, "dopants": {"In": {"effective_coordination_number": 4.43, "oxygen_bond_angstrom": 2.108, "share_of_its_oxygens_on_Si": 0.25, "share_of_its_oxygens_on_Hf": 0.88}, "Yb": {"effective_coordination_number": 5.22, "oxygen_bond_angstrom": 2.217, "share_of_its_oxygens_on_Si": 0.32, "share_of_its_oxygens_on_Hf": 0.72}}, "Si_O_Si_bridges": 42, "oxygens_on_one_Si": 12, "O_O_bonds": 0}, "structure_from_the_learned_potentials": {"cell_angstrom": [10.5, 10.5, 29.0], "elements": "Si Si O O O O O Si O O Si O O O Si O O O Si O O Si Si O O O O Si O O O O Si O Si O Si O Si O O O O O Si O Si Si Si O O Si Si O O O O O O Si O O O O O Si O Si Si O Si O O O O Hf O Hf Hf Hf O O O O O O Hf Hf Hf O O O Hf Hf Hf O O O O O Hf O O O O Hf Hf O O Hf O Hf O O O Hf Hf O O O Hf Hf O O Hf O Hf Hf O Hf O Hf O O O O O O O O O O O O Yb O O O Yb O O O Yb In In O O O Yb O O Yb O Yb", "tags": "00011101010000001100100100011011000111101101111110000000010110110001011022212212211211211212211211212222111122221212121212111122212211111111222211111111111111111111", "positions_angstrom": [[7.484, 8.54, 6.173], [7.099, 0.85, 6.162], [1.597, 6.34, 5.831], [7.605, 8.35, 14.832], [5.568, 4.845, 12.143], [2.704, 10.359, 13.828], [4.735, 9.194, 8.84], [2.448, 8.761, 13.926], [6.748, 2.186, 5.295], [0.25, 0.694, 11.009], [2.865, 2.581, 6.298], [6.34, 3.605, 7.406], [8.898, 7.745, 6.22], [1.711, 3.65, 5.861], [1.023, 4.974, 6.472], [5.766, 0.5, 7.061], [4.094, 0.986, 16.017], [8.215, 5.192, 12.219], [5.43, 6.338, 5.937], [4.28, 2.982, 5.658], [6.007, 2.504, 11.087], [6.027, 9.98, 8.312], [9.657, 0.68, 7.992], [9.631, 3.03, 11.239], [5.428, 6.012, 7.552], [2.886, 7.628, 7.788], [1.308, 4.886, 8.074], [3.09, 2.284, 16.069], [1.667, 6.531, 10.25], [9.919, 5.189, 6.28], [6.466, 0.351, 9.613], [0.331, 4.815, 12.665], [6.574, 5.019, 8.188], [10.076, 2.051, 8.786], [5.82, 3.424, 5.865], [1.671, 2.748, 10.21], [5.429, 1.033, 10.664], [4.003, 10.109, 18.814], [1.696, 7.935, 11.081], [6.456, 7.503, 5.507], [3.944, 1.31, 10.044], [9.951, 5.28, 10.136], [7.07, 8.876, 7.721], [2.353, 7.855, 12.559], [5.483, 4.007, 10.767], [6.482, 4.79, 9.762], [9.642, 4.636, 11.582], [6.767, 5.703, 12.847], [9.826, 9.876, 10.719], [3.097, 2.569, 7.897], [2.08, 8.963, 5.702], [1.762, 10.338, 6.532], [2.645, 7.499, 6.183], [8.332, 1.097, 7.182], [2.472, 10.2, 7.976], [7.482, 9.965, 5.361], [10.321, 6.966, 8.231], [2.648, 8.894, 10.216], [4.007, 6.961, 5.494], [0.618, 5.904, 9.186], [6.747, 5.568, 14.473], [2.395, 1.121, 5.777], [9.462, 10.015, 9.121], [4.011, 3.898, 10.088], [0.201, 0.15, 6.861], [9.241, 6.435, 7.11], [7.943, 5.784, 7.801], [0.158, 2.148, 10.311], [3.154, 8.936, 8.71], [0.199, 8.545, 11.071], [3.137, 2.631, 9.511], [5.884, 4.93, 5.209], [5.559, 4.126, 21.775], [5.561, 7.627, 21.768], [8.086, 0.633, 21.969], [8.168, 6.786, 18.913], [8.083, 7.631, 21.966], [4.302, 0.626, 23.352], [5.628, 0.573, 19.613], [9.552, 4.129, 23.364], [2.832, 7.623, 21.959], [2.981, 7.462, 17.816], [1.722, 1.936, 16.852], [0.312, 0.639, 21.77], [1.472, 4.615, 17.993], [4.16, 5.088, 18.848], [4.304, 4.124, 23.357], [0.58, 4.167, 19.714], [9.414, 10.114, 20.179], [5.592, 2.378, 23.732], [9.37, 9.874, 16.083], [0.308, 4.127, 21.781], [9.552, 7.63, 23.353], [5.748, 7.412, 15.085], [5.542, 3.989, 19.583], [3.153, 2.372, 23.786], [8.374, 6.384, 16.988], [1.644, 5.824, 20.222], [0.344, 9.381, 23.715], [7.248, 9.699, 20.192], [1.72, 9.377, 22.248], [0.31, 7.625, 21.77], [2.836, 0.63, 21.961], [3.153, 9.374, 23.773], [9.804, 5.844, 19.25], [8.09, 2.254, 18.208], [10.24, 5.145, 16.959], [4.502, 2.228, 19.48], [8.402, 5.884, 23.785], [9.556, 0.63, 23.355], [5.563, 0.637, 21.773], [1.716, 2.377, 22.26], [6.296, 2.823, 14.36], [5.592, 9.378, 23.719], [1.119, 9.59, 19.99], [6.968, 5.879, 22.257], [7.335, 10.202, 16.15], [8.084, 4.13, 21.978], [5.754, 8.789, 16.609], [3.154, 5.879, 23.783], [3.135, 5.507, 17.254], [6.971, 9.381, 22.256], [1.501, 2.434, 20.113], [9.327, 8.434, 19.11], [3.68, 9.143, 17.075], [10.33, 1.985, 14.225], [4.301, 7.624, 23.347], [1.716, 5.874, 22.26], [8.405, 9.38, 23.784], [0.894, 3.777, 14.262], [0.343, 5.881, 23.731], [6.968, 2.38, 22.262], [8.124, 1.679, 16.271], [9.578, 4.294, 15.22], [6.727, 0.564, 17.934], [0.379, 7.048, 17.064], [6.901, 5.7, 20.022], [3.758, 8.226, 14.85], [9.608, 3.585, 18.237], [9.552, 0.952, 18.886], [8.404, 2.379, 23.791], [5.592, 5.878, 23.724], [0.344, 2.376, 23.734], [2.833, 4.126, 21.975], [6.946, 9.334, 12.759], [1.528, 5.066, 15.592], [2.682, 2.592, 14.469], [0.951, 8.689, 14.608], [4.604, 1.128, 13.917], [5.344, 0.15, 12.016], [6.284, 7.283, 12.792], [7.04, 2.298, 20.058], [2.072, 0.781, 18.878], [5.884, 4.142, 15.921], [8.372, 2.675, 14.516], [8.553, 9.829, 11.671], [1.865, 9.906, 17.086], [6.655, 3.743, 17.81], [9.667, 7.902, 15.575], [4.912, 6.011, 16.209], [3.903, 3.598, 16.544], [0.778, 0.314, 15.427], [6.436, 0.108, 14.424], [0.937, 7.553, 19.138]]}, "structure_after_r2SCAN": {"cell_angstrom": [10.5, 10.5, 29.0], "elements": "Si Si O O O O O Si O O Si O O O Si O O O Si O O Si Si O O O O Si O O O O Si O Si O Si O Si O O O O O Si O Si Si Si O O Si Si O O O O O O Si O O O O O Si O Si Si O Si O O O O Hf O Hf Hf Hf O O O O O O Hf Hf Hf O O O Hf Hf Hf O O O O O Hf O O O O Hf Hf O O Hf O Hf O O O Hf Hf O O O Hf Hf O O Hf O Hf Hf O Hf O Hf O O O O O O O O O O O O Yb O O O Yb O O O Yb In In O O O Yb O O Yb O Yb", "tags": "00011101010000001100100100011011000111101101111110000000010110110001011022212212211211211212211211212222111122221212121212111122212211111111222211111111111111111111", "positions_angstrom": [[7.484, 8.54, 6.173], [7.099, 0.85, 6.162], [1.597, 6.34, 5.831], [7.63, 8.213, 14.753], [5.552, 4.784, 12.129], [2.755, 10.229, 13.776], [4.735, 9.194, 8.84], [2.471, 8.647, 13.902], [6.748, 2.186, 5.295], [0.253, 0.645, 10.986], [2.865, 2.581, 6.298], [6.34, 3.605, 7.406], [8.898, 7.745, 6.22], [1.711, 3.65, 5.861], [1.023, 4.974, 6.472], [5.766, 0.5, 7.061], [4.157, 0.9, 15.927], [8.215, 5.154, 12.162], [5.43, 6.338, 5.937], [4.28, 2.982, 5.658], [6.02, 2.468, 11.063], [6.027, 9.98, 8.312], [9.657, 0.68, 7.992], [9.628, 2.978, 11.232], [5.428, 6.012, 7.552], [2.886, 7.628, 7.788], [1.308, 4.886, 8.074], [3.103, 2.14, 15.975], [1.676, 6.49, 10.232], [9.919, 5.189, 6.28], [6.499, 0.346, 9.589], [0.341, 4.754, 12.632], [6.574, 5.019, 8.188], [10.076, 2.051, 8.786], [5.82, 3.424, 5.865], [1.683, 2.696, 10.217], [5.451, 0.997, 10.65], [4.105, 9.748, 18.754], [1.7, 7.888, 11.063], [6.456, 7.503, 5.507], [3.966, 1.274, 10.021], [9.951, 5.232, 10.112], [7.07, 8.876, 7.721], [2.359, 7.76, 12.525], [5.486, 3.966, 10.751], [6.478, 4.774, 9.756], [9.646, 4.586, 11.562], [6.772, 5.619, 12.814], [9.827, 9.831, 10.698], [3.097, 2.569, 7.897], [2.08, 8.963, 5.702], [1.762, 10.338, 6.532], [2.645, 7.499, 6.183], [8.332, 1.097, 7.182], [2.472, 10.2, 7.976], [7.482, 9.965, 5.361], [10.321, 6.966, 8.231], [2.643, 8.866, 10.21], [4.007, 6.961, 5.494], [0.608, 5.885, 9.184], [6.772, 5.46, 14.43], [2.395, 1.121, 5.777], [9.462, 9.996, 9.1], [4.014, 3.863, 10.076], [0.201, 0.15, 6.861], [9.241, 6.435, 7.11], [7.943, 5.784, 7.801], [0.165, 2.108, 10.312], [3.154, 8.936, 8.71], [0.199, 8.496, 11.037], [3.144, 2.595, 9.511], [5.884, 4.93, 5.209], [5.527, 3.822, 21.615], [5.529, 7.323, 21.609], [8.054, 0.329, 21.81], [8.132, 6.564, 18.861], [8.052, 7.327, 21.806], [4.27, 0.322, 23.193], [5.676, 0.273, 19.489], [9.52, 3.825, 23.204], [2.8, 7.319, 21.8], [2.91, 7.197, 17.788], [1.763, 1.756, 16.786], [0.28, 0.335, 21.611], [1.409, 4.386, 17.866], [4.109, 4.803, 18.748], [4.272, 3.82, 23.198], [0.527, 3.879, 19.572], [9.45, 9.867, 20.055], [5.56, 2.074, 23.572], [9.405, 9.69, 16.044], [0.276, 3.823, 21.622], [9.52, 7.326, 23.193], [5.742, 7.259, 15.034], [5.472, 3.686, 19.46], [3.121, 2.068, 23.627], [8.31, 6.202, 16.932], [1.592, 5.512, 20.087], [0.312, 9.077, 23.556], [7.228, 9.387, 20.044], [1.689, 9.073, 22.088], [0.278, 7.321, 21.611], [2.804, 0.326, 21.802], [3.122, 9.07, 23.614], [9.756, 5.577, 19.113], [8.051, 2.026, 18.084], [10.174, 4.952, 16.89], [4.41, 1.877, 19.301], [8.371, 5.581, 23.626], [9.524, 0.327, 23.196], [5.531, 0.333, 21.613], [1.684, 2.073, 22.101], [6.311, 2.704, 14.254], [5.56, 9.074, 23.56], [1.153, 9.343, 19.861], [6.936, 5.575, 22.098], [7.359, 10.01, 16.062], [8.052, 3.826, 21.818], [5.77, 8.587, 16.536], [3.122, 5.576, 23.624], [3.072, 5.273, 17.177], [6.939, 9.077, 22.096], [1.466, 2.162, 19.98], [9.343, 8.183, 19.018], [3.692, 8.808, 17.046], [10.371, 1.822, 14.203], [4.269, 7.32, 23.188], [1.684, 5.57, 22.1], [8.373, 9.076, 23.624], [0.903, 3.63, 14.187], [0.311, 5.577, 23.572], [6.936, 2.077, 22.103], [8.114, 1.466, 16.145], [9.572, 4.144, 15.117], [6.747, 0.323, 17.816], [0.348, 6.831, 16.972], [6.866, 5.396, 19.889], [3.758, 8.064, 14.815], [9.554, 3.342, 18.095], [9.452, 0.729, 18.799], [8.372, 2.075, 23.632], [5.56, 5.574, 23.565], [0.312, 2.072, 23.575], [2.801, 3.822, 21.815], [6.953, 9.221, 12.736], [1.541, 4.888, 15.501], [2.684, 2.461, 14.376], [0.98, 8.569, 14.589], [4.618, 1.022, 13.871], [5.372, 0.07, 11.961], [6.272, 7.188, 12.752], [6.966, 2.024, 19.922], [2.313, 0.595, 18.828], [5.878, 4.006, 15.841], [8.386, 2.503, 14.42], [8.547, 9.772, 11.642], [1.997, 9.746, 17.021], [6.596, 3.477, 17.711], [9.682, 7.732, 15.505], [4.857, 5.872, 16.117], [3.892, 3.473, 16.43], [0.795, 0.163, 15.446], [6.409, -0.05, 14.372], [0.907, 7.29, 19.072]]}, "run_times": ["melt and quench of 2 cells with the learned potential PET-MAD, 64 runs (164 atoms): 4,088 to 6,541 s each on 4 vCPUs (AMD EPYC).", "r²SCAN relaxation in VASP, 127 runs (164 atoms): 902 to 9,894 s each on 16 vCPUs (AMD EPYC, Intel Xeon).", "HSE06 single point in VASP, 4 runs (164 atoms): 1,234 to 2,274 s each on 16 vCPUs (AMD EPYC).", "r²SCAN relaxation in VASP, with no result as it passed its time limit: 24,004 s on 16 vCPUs (AMD EPYC)."]}